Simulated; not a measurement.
{"formula": "WOCl3", "space_group": "P4_2/mnm", "property": "phonon spectrum", "method": {"name": "harmonic phonons by finite displacements in r²SCAN+U+rVV10", "program": "Our DFT code for the forces and phonopy 4.13 for the interpolation, with our own scripts for the force constants and sums", "known_error": "In our tests of r²SCAN, 11 of 136 crystals with a measured structure had an imaginary mode, and in 7 crystals whose lowest mode was at 20i to 73i cm⁻¹, VASP's lay within 9 cm⁻¹ of it."}, "notes": ["The force constants are from frozen waves at 7 distinct wavevectors, on a superlattice that is at least 14 Å across.", "The LO–TO splitting is from Born charges and ε∞ found by perturbation theory in our DFT code with PBEsol+U, on the crystal as relaxed in PBEsol+U, with a U of 6.2 eV on W, so the longitudinal modes and the highest frequency are less sure than the rest.", "The optical frequencies at Γ are without the shift of the longitudinal modes.", "The zone's boundary is listed only where a wave doubles the cell.", "The dispersion's lines are in the reciprocal axes of the conventional cell, and run from Γ up to the wave that doubles the primitive cell. A point with * is interpolated, which is least sure for the lowest branches, and can make a real mode imaginary. At ζ = 0 the longitudinal modes have their shift for that direction.", "A negative frequency is an imaginary one.", "The values leave out spin–orbit coupling.", "The remaining notes are on the crystal's structure and ground state.", "The magnetic orders were compared without spin–orbit coupling, which is strong on W, and can change which is lowest.", "r²SCAN+U+rVV10 can choose the wrong magnetic order, or give one to a crystal that really has none.", "A U can give moments to a compound with one d electron that really has none, as it does the metal SrVO₃, and VO₂, whose ions really pair."], "caution": "Some of these results are doubtful; see the notes after them.", "structure": {"cell": {"a": 10.888, "c": 3.736}, "sites": [["W", "4f", 0.1213, 0.1213, 0], ["O", "4g", 0.391, 0.609, 0], ["Cl", "4g", 0.1086, 0.8914, 0], ["Cl", "8i", 0.1122, 0.3306, 0]], "relaxed_in": "r²SCAN+U+rVV10 (U = 3 eV on W)", "starting_structure": "a calculated one from the Materials Project"}, "values": {"has_imaginary_modes": true, "most_imaginary_frequency_cm-1": -77, "most_imaginary_at": "Γ", "highest_frequency_cm-1": 952, "optical_frequencies_at_gamma_cm-1": [-77, -66, -52, -52, 28, 40, 40, 42, 56, 82, 82, 86, 99, 101, 101, 107, 109, 111, 111, 118, 119, 142, 145, 147, 147, 147, 151, 151, 152, 201, 205, 259, 259, 274, 274, 280, 283, 317, 317, 318, 321, 332, 332, 346, 348, 368, 382, 382, 387, 387, 390, 394, 397, 467, 467, 470, 471], "highest_longitudinal_frequency_at_gamma_cm-1": 839, "frequencies_at_zone_boundary_cm-1": {"M": [-71, -71, -52, -52, 25, 25, 28, 28, 35, 35, 45, 45, 81, 81, 93, 93, 101, 101, 112, 112, 113, 113, 114, 114, 144, 144, 147, 147, 149, 149, 151, 151, 202, 202, 259, 259, 276, 276, 284, 284, 318, 318, 320, 320, 332, 332, 348, 348, 376, 376, 378, 378, 398, 398, 402, 402, 467, 467, 470, 470], "X": [-71, -71, -52, -52, 21, 21, 26, 26, 31, 31, 48, 48, 83, 83, 92, 92, 101, 101, 110, 110, 113, 113, 116, 116, 143, 143, 147, 147, 149, 149, 151, 151, 202, 202, 267, 267, 275, 275, 283, 283, 318, 318, 320, 320, 333, 333, 348, 348, 374, 374, 384, 384, 397, 397, 398, 398, 467, 467, 470, 470], "Z": [61, 61, 62, 62, 68, 68, 72, 72, 74, 74, 91, 91, 95, 95, 110, 110, 115, 115, 123, 123, 129, 129, 142, 142, 152, 152, 161, 161, 238, 238, 239, 239, 267, 267, 276, 276, 277, 277, 280, 280, 304, 304, 320, 320, 344, 344, 356, 356, 365, 365, 365, 365, 368, 368, 369, 369, 927, 927, 952, 952], "A": [61, 61, 63, 63, 66, 66, 74, 74, 75, 75, 89, 89, 97, 97, 109, 109, 115, 115, 123, 123, 127, 127, 141, 141, 154, 154, 161, 161, 238, 238, 239, 239, 267, 267, 276, 276, 277, 277, 280, 280, 304, 304, 320, 320, 344, 344, 356, 356, 364, 364, 366, 366, 368, 368, 370, 370, 927, 927, 951, 951], "R": [62, 62, 64, 64, 65, 65, 72, 72, 77, 77, 90, 90, 94, 94, 110, 110, 115, 115, 123, 123, 130, 130, 140, 140, 153, 153, 161, 161, 238, 238, 239, 239, 267, 267, 276, 276, 278, 278, 280, 280, 304, 304, 320, 320, 344, 344, 356, 356, 365, 365, 365, 365, 368, 368, 369, 369, 927, 927, 952, 952]}, "dispersion_cm-1": {"(ζ, 0, 0)": {"ζ = 0": [-77, -66, -52, -52, 0, 0, 0, 28, 40, 40, 42, 56, 82, 82, 86, 99, 101, 101, 107, 109, 111, 111, 118, 119, 142, 145, 147, 147, 148, 151, 151, 152, 201, 205, 259, 274, 274, 280, 280, 283, 317, 318, 320, 321, 332, 336, 346, 349, 368, 382, 386, 387, 390, 394, 397, 399, 467, 467, 470, 471], "ζ = 1/4*": [-75, -68, -52, -52, 11, 13, 17, 28, 37, 38, 42, 54, 83, 83, 88, 96, 101, 101, 109, 109, 111, 113, 117, 118, 142, 144, 147, 148, 148, 151, 151, 151, 201, 204, 261, 273, 275, 276, 283, 283, 318, 319, 320, 320, 332, 335, 346, 348, 370, 380, 384, 385, 394, 395, 398, 399, 467, 467, 470, 471], "ζ = 1/2": [-71, -71, -52, -52, 21, 21, 26, 26, 31, 31, 48, 48, 83, 83, 92, 92, 101, 101, 110, 110, 113, 113, 116, 116, 143, 143, 147, 147, 149, 149, 151, 151, 202, 202, 267, 267, 275, 275, 283, 283, 318, 318, 320, 320, 333, 333, 348, 348, 374, 374, 384, 384, 397, 397, 398, 398, 467, 467, 470, 470]}, "(ζ, ζ, 0)": {"ζ = 0": [-77, -66, -52, -52, 0, 0, 0, 28, 40, 40, 42, 56, 82, 82, 86, 99, 101, 101, 107, 109, 111, 111, 118, 119, 142, 145, 147, 147, 148, 151, 151, 152, 201, 205, 259, 274, 274, 280, 280, 283, 317, 318, 320, 321, 332, 336, 346, 349, 368, 382, 386, 387, 390, 394, 397, 399, 467, 467, 470, 471], "ζ = 1/4*": [-73, -69, -52, -52, 16, 18, 23, 31, 32, 34, 44, 52, 82, 83, 89, 95, 100, 102, 109, 110, 111, 113, 116, 117, 143, 144, 147, 147, 149, 150, 151, 151, 201, 203, 260, 270, 275, 276, 283, 283, 318, 319, 319, 320, 332, 334, 347, 348, 371, 380, 382, 383, 396, 397, 398, 401, 467, 467, 470, 471], "ζ = 1/2": [-71, -71, -52, -52, 25, 25, 28, 28, 35, 35, 45, 45, 81, 81, 93, 93, 101, 101, 112, 112, 113, 113, 114, 114, 144, 144, 147, 147, 149, 149, 151, 151, 202, 202, 259, 259, 276, 276, 284, 284, 318, 318, 320, 320, 332, 332, 348, 348, 376, 376, 378, 378, 398, 398, 402, 402, 467, 467, 470, 470]}, "(0, 0, ζ)": {"ζ = 0": [-66, -52, -52, 0, 0, 0, 28, 40, 40, 42, 56, 82, 82, 86, 99, 101, 101, 107, 109, 111, 111, 118, 119, 138, 142, 147, 147, 147, 151, 151, 152, 167, 201, 205, 259, 259, 274, 274, 280, 283, 317, 317, 318, 321, 332, 332, 346, 349, 368, 382, 382, 387, 387, 390, 394, 397, 467, 467, 471, 839], "ζ = 1/4*": [37, 37, 48, 49, 49, 56, 80, 82, 95, 95, 98, 101, 102, 102, 110, 114, 114, 117, 120, 124, 135, 136, 136, 143, 151, 151, 157, 163, 215, 215, 215, 219, 220, 222, 229, 229, 270, 270, 279, 280, 311, 313, 317, 317, 327, 327, 342, 343, 364, 372, 372, 374, 377, 377, 380, 382, 805, 805, 833, 902], "ζ = 1/2": [61, 61, 62, 62, 68, 68, 72, 72, 74, 74, 91, 91, 95, 95, 110, 110, 115, 115, 123, 123, 129, 129, 142, 142, 152, 152, 161, 161, 238, 238, 239, 239, 267, 267, 276, 276, 277, 277, 280, 280, 304, 304, 320, 320, 344, 344, 356, 356, 365, 365, 365, 365, 368, 368, 369, 369, 927, 927, 952, 952]}}, "density_of_states": {"bin_width_cm-1": 50, "percent_of_modes": [6, 16, 21, 7, 8, 9, 13, 14, 0, 0, 0, 0, 0, 0, 0, 0, 1, 1, 2, 0], "percent_imaginary": 0.5}, "mean_frequency_cm-1": null, "zero_point_energy_meV_per_atom": null, "vibrational_entropy_J_per_K_mol_atoms": null, "isochoric_heat_capacity_J_per_K_mol_atoms": null}, "ground_state": {"method": "r²SCAN+U+rVV10", "program": "our DFT code", "energy_above_hull_meV_per_atom": 0, "magnetic_order": "antiferromagnetic", "kind_of_order_is_decided_in_this_method": false}, "notes_on_the_results": {"notes": ["There are imaginary modes at 3 of the 7 wavevectors that were calculated. The lowest calculated mode is 77i cm⁻¹ at Γ. It has 57% of its kinetic energy on Cl and 40% on W, and moves the atoms mostly along c. Cl moves furthest. So the crystal would distort at 0 K, unless zero-point motion prevents it. Heat can make such a structure stable, which harmonic phonons can't show.", "The sums over the modes don't count as values, since they need every mode to be real. With every imaginary mode, which is 0.5% of all, taken as a real one of the same size, the sums over the zone give a mean frequency of 240 cm⁻¹, a zero-point energy of 44.6 meV per atom, and at 298 K an entropy of 30.2 and a heat capacity of 21.7 J/(K·mol of atoms). The lowest gap in the spectrum runs from 284 to 304 cm⁻¹.", "The forces are those of its calculated antiferromagnetic order at 0 K.", "The remaining notes are on the crystal's structure and ground state.", "The magnetic order is undecided, since the lowest states are too close to rank with confidence.", "The gap depends on the order: in r²SCAN+U+rVV10 and on the same k-points, another state, with a net moment of 1.0 μB per formula unit, has a gap that is 0.38 eV narrower.", "A U works against bonds between atoms of Mo or W, and favours moments in their place. In this crystal, atoms of Mo or W have moments, and their polyhedra share edges or faces. Not all such neighbours really bond. But if these do, their moments, their couplings and the gap may be false, and a form with shorter bonds may be more stable. An oxide may also seem much more stable than it is: of 36 with such moments, the U lowered the energy above the hull in 28, and by over 100 meV per atom in 11.", "The gap in r²SCAN+U+rVV10 may be too narrow, but a U on Mo or W can also open a gap in a crystal that is really a metal."]}, "run_times": {"this_property": ["Our DFT code, r²SCAN+U+rVV10 single point, 63 runs (spin-polarised): from 26 s (20 atoms, 128 k-points) to 12 min (80 atoms, 32 k-points) on 16 vCPUs, summing to 3.4 h.", "Our DFT code, PBEsol+U single point, 4 runs (20 atoms, spin-polarised): from 9 s (12 k-points, light settings) to 19 s (24 k-points) on 4 vCPUs (Intel Xeon), summing to 55 s.", "Our DFT code, PBEsol+U search for the lowest filling of the orbitals, 2 runs (20 atoms, 6 k-points, spin-polarised, light settings): 11 to 72 s each on 4 vCPUs (Intel Xeon).", "Our DFT code, PBEsol+U relaxation, 2 runs (20 atoms, spin-polarised): 13 s (80 k-points, 2 steps) and 21 s (24 k-points, 8 steps) on 16 vCPUs (AMD EPYC).", "Our DFT code, PBEsol+U single point with band energies, 2 runs (20 atoms, 80 k-points, spin-polarised): 21 s (bands at 55 k-points) and 31 s (bands at 48 k-points) on 16 vCPUs (AMD EPYC).", "Our DFT code, PBEsol+U DFPT permittivity and Born charges with their ground state (20 atoms, 81 k-points, further k-points of its own for the field's response, spin-polarised): 2.1 min on 16 vCPUs (AMD EPYC).", "phonopy, phonon spectrum and thermal properties from given force constants (20 atoms): 3 s on 4 vCPUs (AMD EPYC).", "phonopy, phonon density of states from given force constants (20 atoms): 3 s on 4 vCPUs (AMD EPYC).", "phonopy, phonon dispersion from given force constants (20 atoms): 2 s on 4 vCPUs (AMD EPYC).", "Together these used 56 vCPU-hours."]}}